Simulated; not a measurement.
{"material": "amorphous SiO₂/largely crystalline HfO₂ with an oxide layer of 50% Ba and 50% Dy", "family": "dipole layers between amorphous silica and largely crystalline hafnia", "design": {"dopant": "Dy", "codopant": "Ba", "share": 50}, "added_cations_1e14_per_cm2": {"Ba": 3.63, "Dy": 3.63}, "method": "Learned potentials made this structure. NEP89 quenched the two films, and PET-MAD relaxed them, and then, with every mass set to 25 u, melted the middle of the stack at 5000 K, held it at 3200 K for 4.5 ps, cooled it to 1400 K in 9 ps and then to 100 K, and relaxed it. r²SCAN in our DFT code at 500 eV (PAW, Γ point, dipole correction) then relaxed it for up to 12 steps, towards 0.12 eV/Å. Atoms tagged 0 stayed where the potentials put them, and those tagged 2 moved as one body. The undoped stacks' and crystalline oxides' values were calculated beforehand in our DFT code, with the same PAW files. A threshold shift is the vacuum step of a blank, which is the same stack with a layer of HfO₂, less this stack's. The learned potential is poor for open 4f shells, so it melted Y in place of Dy, and only the DFT relaxation tells the two apart. There Dy is trivalent, with its 4f electrons held in the core, so their levels are left out of the gap.", "check_against_measurements": "This method missed its check: for six elements, differences between mean shifts were 0.32 V off, where 0.25 was allowed and predicting no change gives 0.44. That supports a large change's direction, and not its size. The other quantities are unchecked. No measured shift was compared for Ba. Measured with Dy alone, in other stacks: about −0.25 V from a 1 nm cap, of which an unknown share reached the interface (Van Elshocht et al., Journal of Vacuum Science and Technology B 27, 209, 2009).", "limits": "There is no silicon channel, gate metal or fixed charge, and the layer was put at the interface by hand. The potentials have no explicit long-range electrostatics. PET-MAD's energies favour large dipoles more than r²SCAN's do, so it probably exaggerates differences between layers. The slab's free faces can set its gap. The melt's height is fixed by an assumed volume for each oxide, which the added thickness mostly repeats.", "note": "This is one small glass. Its step scatters from glass to glass by 0.6 to 1.2 V, depending on the layer, so only the mean of many is a prediction. A state's shares are as our DFT code divides it among the atoms, and another division would give other shares.", "caution": "Some of these results are doubtful; see the notes after them.", "zero_of_the_shifts": "The blank only adds HfO₂ to HfO₂, which should shift nothing, yet its vacuum step lies 0.26 ± 0.05 V from that of the stack with no layer, for an unknown cause. So the zero of these shifts is unsure by about that much, and those from the blank were mostly more negative than the measured ones.", "threshold_shift_of_all_cells_V": {"mean": -0.98, "standard_error": 0.08, "cells": 128, "mean_from_the_stack_with_no_layer": -0.715}, "r2SCAN": {"vacuum_step_hafnia_less_silica_eV": -1.839, "slab_gap_eV": 3.929, "highest_filled_state_shares": {"O": 0.94, "Si": 0.04, "Hf": 0.0, "Dy": 0.0, "Ba": 0.02}, "lowest_empty_state_shares": {"O": 0.39, "Si": 0.0, "Hf": 0.6, "Dy": 0.0, "Ba": 0.0}, "threshold_shift_V": -0.547, "largest_force_left_eV_per_angstrom": 0.327, "dopants": {"Ba": {"effective_coordination_number": 5.18, "oxygen_bond_angstrom": 2.712, "share_of_its_oxygens_on_Si": 0.63, "share_of_its_oxygens_on_Hf": 0.53}, "Dy": {"effective_coordination_number": 5.04, "oxygen_bond_angstrom": 2.235, "share_of_its_oxygens_on_Si": 0.32, "share_of_its_oxygens_on_Hf": 0.68}}, "Si_O_Si_bridges": 41, "oxygens_on_one_Si": 14, "O_O_bonds": 0}, "structure_from_the_learned_potentials": {"cell_angstrom": [10.5, 10.5, 30.0], "elements": "O Si Si Si O O O Si O O O Si Si O Si O Si Si Si O Si O O Si O O O Si Si O O O O O Si O O Si O O Si O O O O Si O O Si O O O O Si O Si O O O Si Si O O Si O O O O O O O O Hf O O Hf O O O O Hf O O Hf Hf O Hf O O O Hf O Hf O O O O O Hf O Hf O O O Hf O O Hf O O Hf Hf O O Hf O O O O Hf Hf O O O O Hf O Hf O O Hf O O O Hf O O O Hf O Hf O O Hf Dy Dy Ba Ba O Ba O O O O O Dy O O O Dy O Ba", "tags": "111000111110010001101110010110011100010110000011001010110000011100100001212122111212211222111112212121112212111121222211221111222212112222221121111111111111111111", "positions_angstrom": [[2.785, 2.878, 12.298], [3.297, 4.177, 11.577], [6.451, 7.29, 9.469], [1.159, 3.825, 6.245], [6.919, 7.622, 6.26], [6.469, 1.469, 6.482], [9.999, 4.04, 10.141], [9.368, 2.685, 10.92], [10.317, 0.355, 15.213], [7.928, 10.305, 11.379], [5.448, 8.361, 10.213], [8.874, 3.632, 6.57], [10.361, 4.846, 8.745], [3.724, 9.701, 11.576], [3.841, 4.795, 6.049], [1.033, 4.197, 7.831], [7.846, 0.888, 7.159], [7.286, 0.849, 10.289], [4.653, 9.761, 10.196], [4.77, 3.497, 5.65], [3.967, 5.714, 13.875], [9.917, 1.311, 10.18], [7.535, 8.154, 12.911], [8.081, 8.376, 7.144], [1.217, 0.791, 8.481], [5.098, 6.806, 14.346], [1.856, 8.238, 7.662], [2.112, 9.473, 11.855], [0.366, 0.104, 9.633], [8.982, 2.022, 6.864], [10.392, 9.069, 9.114], [4.439, 4.957, 12.514], [7.147, 6.31, 10.507], [2.687, 6.748, 13.521], [2.26, 1.358, 7.379], [3.602, 4.779, 7.648], [3.718, 9.927, 8.872], [8.194, 9.636, 12.862], [2.317, 4.683, 5.456], [7.713, 2.375, 10.729], [3.336, 0.885, 17.085], [7.567, 8.204, 8.704], [1.594, 2.268, 6.23], [10.159, 4.002, 5.619], [4.715, 6.122, 5.727], [6.066, 3.047, 6.533], [2.086, 5.314, 11.405], [5.669, 0.528, 10.355], [0.318, 7.854, 8.138], [0.245, 6.421, 8.911], [7.53, 0.03, 14.053], [8.157, 9.908, 6.603], [1.823, 9.949, 13.394], [4.162, 3.597, 8.59], [9.539, 2.935, 12.487], [1.575, 6.543, 12.327], [7.372, 3.883, 6.008], [3.384, 2.216, 8.191], [7.768, 0.681, 8.745], [3.17, 9.232, 7.496], [5.41, 7.195, 6.737], [4.011, 3.966, 10.13], [3.388, 4.811, 15.045], [0.421, 9.68, 14.282], [5.585, 6.609, 8.252], [2.811, 0.039, 6.602], [1.342, 10.43, 10.88], [9.612, 7.793, 7.017], [8.996, 4.578, 7.893], [4.389, 8.449, 6.805], [5.712, 3.369, 8.105], [1.661, 7.959, 11.524], [4.231, 0.044, 24.115], [4.364, 7.005, 18.58], [5.704, 0.045, 22.73], [8.235, 10.44, 20.334], [2.939, 8.802, 24.487], [8.224, 7.044, 22.536], [8.456, 7.882, 15.976], [9.544, 8.875, 20.883], [0.799, 2.008, 19.092], [8.227, 3.544, 22.537], [9.374, 9.766, 18.474], [4.231, 3.545, 24.118], [6.815, 5.298, 23.022], [7.005, 7.327, 18.872], [8.224, 7.22, 20.473], [5.698, 7.046, 22.728], [0.132, 1.794, 24.538], [0.132, 8.796, 24.541], [6.135, 1.708, 18.136], [1.782, 5.408, 20.823], [8.293, 3.298, 20.378], [1.759, 1.956, 20.87], [9.934, 3.835, 19.235], [2.978, 0.046, 22.529], [5.379, 8.794, 24.543], [1.842, 8.682, 20.935], [9.483, 3.544, 24.118], [7.451, 5.276, 20.735], [1.565, 5.299, 23.016], [4.23, 1.816, 20.056], [9.492, 1.549, 20.012], [2.031, 3.715, 18.872], [1.568, 1.797, 23.015], [0.447, 7.048, 22.725], [9.823, 6.79, 19.355], [6.818, 1.795, 23.023], [7.133, 1.7, 20.915], [4.312, 8.862, 20.339], [6.752, 6.82, 15.564], [0.7, 5.373, 18.818], [5.703, 3.546, 22.731], [4.372, 5.171, 20.379], [1.568, 8.797, 23.014], [0.452, 0.047, 22.724], [0.13, 5.296, 24.541], [5.377, 5.296, 24.544], [3.879, 10.27, 18.225], [3.24, 3.539, 20.474], [9.481, 7.046, 24.118], [8.229, 0.039, 22.537], [8.068, 5.658, 14.335], [0.724, 8.369, 15.186], [5.761, 8.494, 16.552], [0.375, 8.721, 19.43], [2.976, 3.547, 22.534], [9.486, 0.043, 24.117], [8.19, 5.298, 24.491], [8.192, 1.797, 24.493], [3.168, 0.033, 20.327], [2.936, 5.301, 24.487], [7.009, 8.826, 20.937], [6.345, 5.389, 16.716], [6.817, 8.796, 23.021], [2.972, 7.055, 22.532], [0.451, 3.548, 22.725], [2.94, 1.798, 24.486], [4.228, 7.047, 24.116], [5.38, 1.795, 24.544], [3.186, 7.032, 20.342], [1.788, 7.241, 18.815], [8.19, 8.795, 24.494], [5.521, 8.705, 18.571], [5.977, 5.406, 18.819], [8.557, 10.057, 16.432], [2.894, 7.163, 16.402], [7.802, 2.702, 14.31], [9.806, 9.414, 13.088], [4.966, 9.588, 14.088], [1.867, 1.556, 17.379], [1.393, 0.008, 19.311], [4.481, 2.076, 17.162], [0.071, 6.339, 12.931], [0.596, 5.607, 16.85], [10.017, 6.579, 15.226], [6.943, 3.37, 18.864], [7.366, 1.436, 16.641], [6.736, 10.404, 18.831], [8.375, 6.303, 12.237], [3.363, 0.265, 15.612], [1.981, 2.536, 14.561]]}, "structure_after_r2SCAN": {"cell_angstrom": [10.5, 10.5, 30.0], "elements": "O Si Si Si O O O Si O O O Si Si O Si O Si Si Si O Si O O Si O O O Si Si O O O O O Si O O Si O O Si O O O O Si O O Si O O O O Si O Si O O O Si Si O O Si O O O O O O O O Hf O O Hf O O O O Hf O O Hf Hf O Hf O O O Hf O Hf O O O O O Hf O Hf O O O Hf O O Hf O O Hf Hf O O Hf O O O O Hf Hf O O O O Hf O Hf O O Hf O O O Hf O O O Hf O Hf O O Hf Dy Dy Ba Ba O Ba O O O O O Dy O O O Dy O Ba", "tags": "111000111110010001101110010110011100010110000011001010110000011100100001212122111212211222111112212121112212111121222211221111222212112222221121111111111111111111", "positions_angstrom": [[2.711, 2.853, 12.277], [3.394, 4.062, 11.548], [6.471, 7.258, 9.462], [1.159, 3.825, 6.245], [6.919, 7.622, 6.26], [6.469, 1.469, 6.482], [9.948, 4.103, 10.167], [9.376, 2.682, 10.954], [10.477, 0.154, 15.177], [8.079, 10.151, 11.297], [5.466, 8.328, 10.23], [8.874, 3.632, 6.57], [10.361, 4.846, 8.745], [3.796, 9.815, 11.506], [3.841, 4.795, 6.049], [1.033, 4.197, 7.831], [7.846, 0.888, 7.159], [7.379, 0.76, 10.305], [4.708, 9.752, 10.145], [4.77, 3.497, 5.65], [4.17, 5.533, 13.842], [9.98, 1.345, 10.211], [7.882, 7.872, 12.729], [8.081, 8.376, 7.144], [1.217, 0.791, 8.481], [5.302, 6.689, 14.134], [1.856, 8.238, 7.662], [2.23, 9.481, 11.824], [0.385, 0.099, 9.641], [8.982, 2.022, 6.864], [10.392, 9.069, 9.114], [4.58, 4.721, 12.501], [7.172, 6.225, 10.429], [2.822, 6.484, 13.463], [2.26, 1.358, 7.379], [3.602, 4.779, 7.648], [3.718, 9.927, 8.872], [8.474, 9.386, 12.721], [2.317, 4.683, 5.456], [7.751, 2.284, 10.786], [3.873, 0.621, 16.679], [7.567, 8.204, 8.704], [1.594, 2.268, 6.23], [10.159, 4.002, 5.619], [4.715, 6.122, 5.727], [6.066, 3.047, 6.533], [2.34, 5.295, 11.19], [5.768, 0.463, 10.375], [0.318, 7.854, 8.138], [0.245, 6.421, 8.911], [7.801, -0.273, 13.937], [8.157, 9.908, 6.603], [2.002, 9.904, 13.372], [4.162, 3.597, 8.59], [9.502, 3.103, 12.482], [1.833, 6.474, 12.156], [7.372, 3.883, 6.008], [3.384, 2.216, 8.191], [7.768, 0.681, 8.745], [3.17, 9.232, 7.496], [5.41, 7.195, 6.737], [4.143, 3.807, 10.148], [3.725, 4.708, 15.104], [0.62, 9.542, 14.223], [5.585, 6.609, 8.252], [2.811, 0.039, 6.602], [1.342, 10.369, 10.885], [9.612, 7.793, 7.017], [8.996, 4.578, 7.893], [4.389, 8.449, 6.805], [5.712, 3.369, 8.105], [1.993, 7.926, 11.463], [4.717, -0.396, 23.582], [4.838, 6.671, 18.093], [6.189, -0.395, 22.197], [8.772, 10.001, 19.819], [3.424, 8.361, 23.954], [8.71, 6.603, 22.003], [8.825, 7.576, 15.645], [10.019, 8.395, 20.406], [1.223, 1.562, 18.596], [8.713, 3.104, 22.004], [9.824, 9.37, 18.069], [4.717, 3.104, 23.585], [7.301, 4.857, 22.489], [7.5, 6.829, 18.342], [8.708, 6.741, 19.942], [6.184, 6.605, 22.195], [0.618, 1.354, 24.005], [0.618, 8.355, 24.008], [6.422, 1.326, 18.036], [2.266, 4.953, 20.313], [8.756, 2.899, 19.863], [2.243, 1.5, 20.335], [10.377, 3.393, 18.712], [3.464, -0.395, 21.996], [5.865, 8.353, 24.01], [2.295, 8.229, 20.402], [9.969, 3.104, 23.585], [7.912, 4.851, 20.259], [2.051, 4.859, 22.483], [4.736, 1.425, 19.649], [9.978, 1.144, 19.616], [2.448, 3.272, 18.349], [2.054, 1.356, 22.482], [0.933, 6.607, 22.192], [10.299, 6.33, 18.832], [7.304, 1.354, 22.49], [7.561, 1.266, 20.327], [4.755, 8.451, 19.897], [7.14, 6.618, 15.121], [1.147, 4.914, 18.197], [6.189, 3.105, 22.198], [4.821, 4.752, 19.813], [2.053, 8.357, 22.48], [0.938, -0.394, 22.191], [0.616, 4.856, 24.008], [5.862, 4.856, 24.011], [4.441, 10.006, 17.83], [3.673, 3.153, 19.945], [9.967, 6.605, 23.585], [8.715, -0.402, 22.004], [8.403, 5.448, 13.958], [0.991, 8.192, 15.041], [6.288, 8.29, 16.237], [0.817, 8.265, 18.926], [3.462, 3.107, 22.001], [9.972, -0.398, 23.584], [8.676, 4.857, 23.958], [8.678, 1.357, 23.96], [3.605, -0.381, 19.83], [3.422, 4.86, 23.954], [7.455, 8.365, 20.354], [6.857, 5.004, 16.12], [7.303, 8.355, 22.488], [3.458, 6.614, 21.999], [0.937, 3.107, 22.192], [3.426, 1.357, 23.953], [4.714, 6.606, 23.583], [5.866, 1.354, 24.011], [3.634, 6.592, 19.802], [2.232, 6.777, 18.256], [8.676, 8.354, 23.961], [6.102, 8.29, 18.28], [6.374, 4.994, 18.198], [8.595, 9.776, 16.157], [3.378, 7.615, 16.029], [7.613, 2.836, 14.396], [10.083, 9.262, 12.959], [5.411, 9.364, 13.573], [2.341, 1.137, 16.917], [1.863, -0.454, 18.788], [4.882, 1.893, 16.901], [0.304, 6.262, 12.631], [0.82, 4.988, 16.284], [10.372, 6.331, 14.861], [7.36, 3.031, 18.437], [7.561, 1.207, 16.428], [7.288, 9.983, 18.342], [8.705, 5.923, 11.888], [3.987, -0.066, 15.256], [2.058, 2.6, 14.61]]}, "notes_on_the_results": {"known_limit": "Where our DFT code holds a lanthanide's 4f shell in the core, it uses pslibrary's PAW files with an added f projector. That projector was set by agreement with VASP, so a repeat in VASP isn't wholly independent. "}, "run_times": ["melt and quench of 2 cells with the learned potential PET-MAD, 64 runs (162 atoms): 2,044 to 5,319 s each on 4 vCPUs (AMD EPYC, Intel Xeon).", "r²SCAN relaxation in our DFT code, 128 runs (162 atoms): 120 to 1,355 s each on 16 vCPUs (AMD EPYC, Intel Xeon).", "HSE06 single point in our DFT code, 4 runs (162 atoms): 487 to 841 s each on 16 vCPUs (AMD EPYC)."]}